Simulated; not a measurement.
{"formula": "K4Ti4OBr12", "space_group": "C2/m", "property": "orbital make-up of the electronic states", "method": {"name": "r²SCAN+U+rVV10 (U = 1.4 eV on Ti), with Löwdin's projections of the states", "program": "our DFT code", "known_error": "In our tests on eleven compounds of Cr to Ni, VASP's U, which acts on other orbitals than our DFT code's, gave the d states 1 to 9 points more of the valence edge, in one made the lowest empty state another band's, and moved the d states' centre up by up to 0.4 eV and the anion's p down by up to 0.6 in the five where those were compared, while another choice of orbitals often changes a share by 10 to 60% of itself."}, "notes": ["Our DFT code projects the states on free atoms' orbitals, made orthogonal by Löwdin's method, and our own script averages over energy, so counts and shares are approximate.", "A shell's centre is the mean energy of the middle 80% of its filled states, over all its element's atoms, and its marks are the means around their 10% and 90% points. Its count includes its share of the bonds, so a formally empty shell has one too.", "What a shell has below the lowest energy that is counted, as in the 2s bands of N, O and F, is left out, so its count can be short.", "Energies are from the valence-band top, and states are counted down to −12 eV, or −17 for K 3p. A shell may have gaps between its marks, so its centre is a mean and needn't be a level. Weight in a distant band can pull a mark far out, and the centre too.", "The U lowers the filled states of the shell that it acts on and raises the empty ones, so these figures depend on its size.", "The shares of the highest filled and the lowest empty state are means over any states that are degenerate with them. Those within 0.3 eV can differ, since a flatter band nearby can outweigh that state.", "The rest of the states lies in shells that aren't named, such as most elements' outer s, or in no orbital, as between the atoms. Most metals' empty p shells aren't projected on, so their neighbours' counts and shares take in part of that weight.", "These states are calculated without spin–orbit coupling, which would split Br 4p.", "The remaining notes are on the crystal's structure and ground state.", "The crystal's structure is within 0.1 Å of space group I4/m.", "In our tests on five chlorides and bromides, the gap in r²SCAN with a U was up to 1.5 eV too narrow.", "r²SCAN+U+rVV10 can choose the wrong magnetic order, or give one to a crystal that really has none.", "A U can give moments to a compound with one d electron that really has none, as it does the metal SrVO₃, and VO₂, whose ions really pair."], "caution": "The crystal's structure or ground state is in some doubt; see the notes after the results.", "values": {"filled_shells": {"K 3p": {"electrons_per_atom": 6.0, "centre_eV": -13.78, "lower_mark_eV": -13.8, "upper_mark_eV": -13.7}, "Ti 3d": {"electrons_per_atom": 2.5, "centre_eV": -1.96, "lower_mark_eV": -4.9, "upper_mark_eV": -0.1}, "O 2p": {"electrons_per_atom": 5.0, "centre_eV": -5.44, "lower_mark_eV": -6.2, "upper_mark_eV": -3.1}, "Br 4p": {"electrons_per_atom": 5.5, "centre_eV": -3.14, "lower_mark_eV": -4.4, "upper_mark_eV": -2.1}}, "shares_within_0.3_eV_of_the_valence_band_top_percent": {"Ti 3d": 79, "Br 4p": 17, "O 2p": 1, "the rest": 2}, "shares_within_0.3_eV_of_the_conduction_band_bottom_percent": {"Ti 3d": 88, "Br 4p": 9, "O 2p": 2, "the rest": 2}, "shares_of_the_highest_filled_state_percent": {"Ti 3d": 76, "Br 4p": 21, "O 2p": 2, "the rest": 1}, "shares_of_the_lowest_empty_state_percent": {"Ti 3d": 88, "Br 4p": 9, "O 2p": 2, "the rest": 2}}, "structure": {"cell": {"a": 18.14, "b": 7.374, "c": 12.804, "beta": 135.04}, "sites": [["K", "4i", 0.1864, 0, 0.7736], ["K", "4i", 0.4151, 0, 0.6001], ["Ti", "4i", 0.0346, 0, 0.1906], ["Ti", "4i", 0.1563, 0, 0.1264], ["O", "2a", 0, 0, 0], ["Br", "4i", 0.0618, 0, 0.419], ["Br", "4i", 0.356, 0, 0.291], ["Br", "8j", 0.1165, 0.2456, 0.9397], ["Br", "8j", 0.1805, 0.2451, 0.2994]], "relaxed_in": "r²SCAN+U+rVV10 (U = 1.4 eV on Ti)", "starting_structure": "a guess, made by putting other elements into another crystal's structure, and relaxing or resizing it with learned potentials"}, "ground_state": {"method": "r²SCAN+U+rVV10", "program": "our DFT code", "energy_above_hull_meV_per_atom": 0, "magnetic_order": "antiferromagnetic"}, "notes_on_the_results": {"notes": ["The highest energy at which K 3p holds most of the states is −13.67 eV, and the next band begins 7.40 eV above that.", "The remaining notes are on the crystal's structure and ground state.", "Against the structure on which the magnetic orders were first compared, the lowest one's relaxation shifts atoms by up to 0.10 Å.", "The electrons with a U may settle in several states, and this is the lowest that a search found in this cell."]}, "run_times": {"this_property": ["Our DFT code, r²SCAN+U+rVV10 single point with density of states (21 atoms, 4×4×4 k-mesh, 9×9×9 k-mesh for the density of states, spin-polarised): 9.5 min on 16 vCPUs (Intel Xeon)."]}}